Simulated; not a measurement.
{"step": "AlH3(N(CH3)3)* → AlH2(N(CH3)3)* + H*", "covered_by": "Al*, 24 in the cell, or 17.5 a nm²", "face": "γ-TiAl(110)", "about": "Part of a network of reactions for the thermal atomic layer deposition of TiAl on itself. The slab was cut from the crystal at rev-vdW-DF2's lattice (a = 2.808, c = 4.064 Å), and is 8.4 Å thick, with its lowest 57% of atoms held and Al outermost. Its indices are those of the usual four-atom cell, whose a is √2 times that one. In rev-vdW-DF2 it had the lowest surface energy, by only 1 to 3%, of 8 endings of 5 low-index faces that aren't polar, each in its smallest cell, at chemical potentials midway between those of the film's equilibria with its two neighbouring solids. In rev-vdW-DF2's tests of this slab with Cl, CO and an adatom, a finer k-mesh than the energies' moved an energy of adsorption by up to 0.02 eV (1.3%), a wider cell (where the site was the same) by 0.02 eV (1.4%), and more held layers by 0.09 eV (6.0%), where the percentages are of those energies' mean size. The film is taken to be this form of the crystal, though it may grow in another, or be amorphous. The clean slab has no moment in rev-vdW-DF2, but r²SCAN+rVV10 has a magnetic state that is 5 meV an atom lower, which isn't used.", "method": "Plane-wave PAW DFT in our DFT code. rev-vdW-DF2 made the structures and vibrations, from starts that learned potentials proposed, and r²SCAN+rVV10, optB88-vdW and RPBE are single points on those structures. optB88-vdW is close kin to rev-vdW-DF2, so their agreement shows little. RPBE has no dispersion, so it binds large fragments too weakly, to the slab and to each other. A star marks what is adsorbed. Energies are electronic, with no zero-point energy unless they say so. PET-MAD ran with D3 dispersion. The slab is Al48Ti36, with its lowest 48 atoms held, in a cell of 1.37 nm² by 30 Å, with a dipole correction. Its k-mesh is 2×2 shifted for structures and 3×3 for energies, which are extrapolated from a Gaussian smearing of 0.2 eV. Each energy had a search for lower electronic states. rev-vdW-DF2's also tested for a magnet, and the other methods have spin only where it found one. In a bond or a structure the slab's atoms are marked (s) and the layer's (l), and z is from the slab's highest atom under the layer alone. Atoms count as bonded within 1.22 times the sum of their covalent radii plus 0.1 Å, and hollows of different stacking aren't told apart. Wavenumbers are with the slab held still, so by the reduced mass the stretch of a bond to one of its atoms is too low, by up to about half where that atom is much the lighter. The layer is held still too, so the stretch of a heavy atom's bond to one of its light atoms can be several times too low. The layer serves as the surface. Its atoms stay near their places in the lowest arrangement found in which all touch the slab, and none of the slab's moves by over about 1.8 Å. Each energy is taken against that layer alone. Whatever the equation names is added to the whole layer. Whether such a layer would form, or last at a process's temperature, isn't tested here. Each reactant and product is at its lowest found, in a cell of its own with the whole layer.", "the_layer_alone_in_rev-vdW-DF2": {"copies_by_their_bonds": {"Al to 4 Al and 1 Ti": 12, "Al to 1 Al": 12}, "contacts_of_bonding_length_between_copies": {"Al–Al": 72}}, "search": "The learned potential PET-MAD began 18 scans and 40 guesses with the bonds half made, and refined the lowest. DFT tried 2 of its lowest paths, and a lower one may exist. Moves between sites are taken to be faster than the step.", "known_errors": ["Against 15 barriers of small molecules on Ru, Rh, Ir and NiAl, derived from measurements (three are those of functionals that match molecular beams, one of them RPBE), the mean absolute error was 0.41 eV (46% of the mean size) in rev-vdW-DF2, 0.50 (55%) in r²SCAN+rVV10, 0.35 (39%) in optB88-vdW and 0.16 (18%) in RPBE. On average rev-vdW-DF2 put the 7 from the gas 0.56 eV (77%) too low, the 5 splittings on the surface 0.29 eV (31%) too low and the 3 recombinations 0.28 eV (22%) too high. In rev-vdW-DF2, 29 differences between them of over 0.2 eV (0.87 on average) were 58% off, and 86% had the right sign. So rev-vdW-DF2 missed our pass mark (0.2 eV and 25%, with differences under 50% off and 85% right in sign). RPBE met it. Trends between faces are barely tested. No measured case had a halogen, a precursor or a large ligand, or was on Mo or a silicide.", "In all 26 whole reactions that were checked against tabulated enthalpies (of metal halides, carbonyls and RuO₄), all four methods put the way from the gaseous precursor to the film too far uphill, by a mean 1.6 to 1.9 eV a molecule (47% to 57% of the mean size). Their spread doesn't show this error, and how it's shared among the steps is unknown.", "That check is of clean faces. Among spectators only two values were checked, water's binding among O on Ru and CO's barrier to burning among O on Rh (with 0.44 of a layer, against the measured 0.5), and the mean absolute error was 0.18 eV (20% of the mean size) in rev-vdW-DF2, 0.33 (37%) in r²SCAN+rVV10, 0.18 (21%) in optB88-vdW and 0.27 (30%) in RPBE. These are too few for a pass.", "A lower arrangement may exist. A fragment that is no step's reactant has seldom had such a start.", "Of 161 random states and tops on covered faces, a search twice as long from another seed found one lower by over 0.1 eV for 29 (18%), by 1.12 eV at most, and only a higher one for 25. It found one for 1 of the 2 that had none.", "In 14 random cases with no spin in the narrower cells, VASP's r²SCAN+rVV10 gave the saddles' heights over their two ends within 0.008 eV of this program's on average (1.0% of their mean size), and 0.04 eV at worst."], "outcome": "The top is a saddle that was converged on DFT's forces, with a negative curvature along its mode. DFT relaxations from its two sides gave the structures before and after it. Those could stop at 0.05 eV/Å, so either may be a shelf and no true minimum.", "top_above_the_reactants_eV": {"covered": {"rev-vdW-DF2": 0.35, "r²SCAN+rVV10": 0.39, "optB88-vdW": 0.39, "RPBE": 0.32, "range": "0.07 eV, 19% of their mean size (0.04 eV without RPBE)"}, "clean": {"rev-vdW-DF2": 0.22, "r²SCAN+rVV10": 0.23, "optB88-vdW": 0.28, "RPBE": 0.3}}, "top_above_the_free_molecule_eV": {"covered": {"rev-vdW-DF2": -0.97, "r²SCAN+rVV10": -1.18, "optB88-vdW": -0.91, "RPBE": -0.2, "range": "0.98 eV, 120% of their mean size (0.27 eV without RPBE)", "signs": "agree"}, "clean": {"rev-vdW-DF2": -1.68, "r²SCAN+rVV10": -1.94, "optB88-vdW": -1.55, "RPBE": -0.74}}, "rise_of_the_top_from_the_clean_face_eV": {"rev-vdW-DF2": 0.71, "r²SCAN+rVV10": 0.75, "optB88-vdW": 0.64, "RPBE": 0.53, "range": "0.22 eV, 33% of their mean size (0.11 eV without RPBE)", "signs": "agree"}, "rates": {"about": "By transition-state theory, at kT/h over the highest in free energy of the top and the two sides, with no tunnelling, diffusion or count of equivalent paths. Where two fragments meet, a constant is per site, and is to be multiplied by both coverages. The adsorbate's atoms vibrate harmonically on a rigid slab, with imaginary modes and those under 50 cm⁻¹ raised to that, which understates the entropy of what is loosely bound. They leave out the layer's own vibrations and the entropy of its arrangements. The products apart have no energy here, so no rise to them is counted.", "°C": [200, 300, 400], "forward": {"rev-vdW-DF2_zero_point_change_to_the_top_eV": -0.07, "rev-vdW-DF2_prefactor_over_the_top_at_300_°C_per_s": "1.7e+13", "log10_rate_constant_per_s": {"rev-vdW-DF2": [10.2, 10.8, 11.2], "r²SCAN+rVV10": [9.8, 10.5, 11.0], "optB88-vdW": [9.8, 10.5, 11.0], "RPBE": [10.5, 11.1, 11.4], "range": [0.7, 0.6, 0.4], "range_without_RPBE": [0.4, 0.3, 0.2]}}, "from_the_gas": {"about": "Of an ideal gas that is trapped at every collision, and then either leaves or takes this step, on 15 sites a nm².", "collisions_per_site_and_s_at_10_Pa": [8600.0, 7800.0, 7200.0], "log10_chance_per_collision": {"rev-vdW-DF2": [0.0, 0.0, 0.0], "r²SCAN+rVV10": [0.0, 0.0, 0.0], "optB88-vdW": [0.0, 0.0, 0.0], "RPBE": [-2.1, -2.4, -2.6], "range": [2.1, 2.4, 2.6], "range_without_RPBE": [0.0, 0.0, 0.0]}}}, "in_rev-vdW-DF2": {"apart": {"AlH3(N(CH3)3)*": "Al to 5 Al; H to 1 Al (×3)", "H*": "H to 2 Al"}, "along_the_path": {"before": {"eV_against_the_top_on_the_structures_mesh": -0.35, "parting_Al1–H17_Å": 1.81, "bonded": "Al to 5 Al; H to 1 Al (×3)"}, "top": {"eV_against_the_top_on_the_structures_mesh": 0.0, "parting_Al1–H17_Å": 3.25, "bonded": "Al to 5 Al; H to 1 Al (×3)"}, "after": {"eV_against_the_top_on_the_structures_mesh": -0.13, "parting_Al1–H17_Å": 3.69, "bonded": "Al to 5 Al; H to 1 Al (×2); H to 2 Al"}}, "at_the_top": {"bonds_to_the_slab_Å": {"Al1–Al(l)": [2.65, 2.81, 2.82, 2.93, 2.97], "H15–Al(l)": [1.74], "H16–Al(l)": [1.81], "H17–Al(l)": [1.66]}, "own_bonds_Å": {"Al1–N6": 2.11, "C2–N6": 1.48, "N6–C7": 1.49, "N6–C11": 1.48, "Al1–H15": 1.76, "Al1–H16": 1.74}, "bader_charge_e": -1.23, "bader_charges_e": {"Al1": 1.18, "C2": 0.28, "N6": -1.12, "C7": 0.28, "C11": 0.29}, "work_function_eV": {"the_layer_alone": 4.44, "with_it": 3.1}, "wavenumbers_cm-1": "370i 48 61 66 103 136 163 236 242 254 289 292 300 365 413 414 454 479 566 793 980 984 1034 1065 1080 1084 1099 1210 1222 1229 1237 1351 1389 1392 1424 1429 1431 1433 1451 1454 1461 1520 2923 2925 2930 3004 3007 3011 3032 3041 3046", "structure_Å": "Al1 0.00 0.00 4.19; C2 -1.57 -0.56 6.64; H3 -2.41 -0.14 6.07; H4 -1.47 -1.62 6.40; H5 -1.76 -0.44 7.72; N6 -0.32 0.16 6.27; C7 -0.46 1.60 6.60; H8 0.47 2.13 6.32; H9 -0.64 1.72 7.68; H10 -1.29 2.02 6.03; C11 0.83 -0.42 7.00; H12 0.92 -1.49 6.77; H13 0.69 -0.29 8.09; H14 1.75 0.09 6.69; H15 1.43 1.01 4.40; H16 1.00 -1.41 4.36; H17 -1.97 -2.59 4.18; Al(l) -1.98 -1.66 2.81; Al(l) 1.96 -1.80 2.87; Al(l) -1.95 1.24 2.91; Al(l) 2.07 1.32 2.81; Al(l) 0.11 -0.25 1.38"}}, "run_times": ["a search for a fragment's layers with the learned potential PET-MAD (114 atoms): 3,559 s on 16 vCPUs (AMD EPYC).", "anneals by molecular dynamics, and relaxations with a learned potential, and not DFT (108 atoms): 106 s on one shared H100.", "relaxations with a learned potential, and not DFT (108 atoms): 1 s on one shared H100.", "rev-vdW-DF2 relaxation of a slab in our DFT code, 2 runs (108 atoms): 40 to 57 s each on 16 vCPUs (AMD EPYC).", "rev-vdW-DF2 single point on a slab in our DFT code, with a search for lower electronic states, 4 runs (108 to 125 atoms): 25 to 577 s each on 16 vCPUs (AMD EPYC, Intel Xeon).", "a search for a fragment's poses with the learned potential PET-MAD (125 atoms): 1,452 s on 16 vCPUs (AMD EPYC).", "a search for a step's saddles with the learned potential PET-MAD (125 atoms): 2,585 s on 16 vCPUs (Intel Xeon).", "rev-vdW-DF2 search for a saddle and its ends in our DFT code, with the learned potential PET-MAD choosing the steps (125 atoms): 878 s on 16 vCPUs (Intel Xeon).", "r²SCAN+rVV10 single point on a slab in our DFT code, with a search for lower electronic states, 2 runs (108 to 125 atoms): 190 to 521 s each on 16 vCPUs (AMD EPYC, Intel Xeon).", "optB88-vdW single point on a slab in our DFT code, with a search for lower electronic states, 2 runs (108 to 125 atoms): 95 to 130 s each on 16 vCPUs (AMD EPYC, Intel Xeon).", "RPBE single point on a slab in our DFT code, with a search for lower electronic states, 2 runs (108 to 125 atoms): 35 to 87 s each on 16 vCPUs (AMD EPYC, Intel Xeon).", "rev-vdW-DF2 force constants of an adsorbate by finite differences in our DFT code, 3 runs (125 atoms): 688 to 1,047 s each on 16 vCPUs (AMD EPYC, Intel Xeon)."]}